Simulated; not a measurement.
{"formula": "Sr3Cu2Sc2O5S2", "space_group": "I4/mmm", "property": "relaxed structure and ground state", "method": {"name": "vdW-DF3-opt2", "program": "VASP 6.6.1", "in_general": "The crystal is relaxed with density functional theory in VASP, a plane-wave PAW code, using vdW-DF3-opt2, a nonlocal van der Waals functional, with spin. DFT starts from a learned potential's guess (PET-MAD or PET-OMat) where that lies near the starting structure, and from the starting structure too where the guess goes far. A few collinear magnetic orders are tried wherever a moment survives, and the relaxation keeps the starting symmetry unless such an order lowers it. All this is at 0 K, for perfectly ordered crystals, without zero-point energy, spin–orbit coupling or a Hubbard U. VASP gives the energies, forces and stresses, and our own optimiser moves the atoms and the cell, with the stress corrected for the finite cutoff."}, "structure": {"cell": {"a": 4.066, "c": 25.713}, "sites": [["Sr", "2a", 0, 0, 0], ["Sr", "4e", 0, 0, 0.1452], ["Cu", "4d", 0, 0.5, 0.25], ["Sc", "4e", 0, 0, 0.4231], ["O", "2b", 0, 0, 0.5], ["O", "8g", 0, 0.5, 0.0869], ["S", "4e", 0, 0, 0.3018]], "relaxed_in": "vdW-DF3-opt2", "starting_structure": "a measured one from the Crystallography Open Database", "before_relaxation": {"space_group": "I4/mmm", "cell": {"a": 4.076, "c": 25.985}, "sites": [["Sr", "2a", 0, 0, 0], ["Sr", "4e", 0, 0, 0.1431], ["Cu", "4d", 0, 0.5, 0.25], ["Sc", "4e", 0, 0, 0.427], ["O", "2b", 0, 0, 0.5], ["O", "8g", 0, 0.5, 0.087], ["S", "4e", 0, 0, 0.305]]}}, "values": {"volume_Å3_per_atom": 15.18, "density_g_per_cm3": 4.87, "formation_energy_eV_per_atom": -2.606, "band_gap_eV": 1.84, "least_direct_gap_eV": 1.84, "magnetic_order": "none"}, "measured": ["Measured at an unlisted temperature: a = 4.076 Å and c = 25.985 Å (Otzschi et al., Journal of Low Temperature Physics 117, 729, 1999; COD 1521707). The relaxed volume is 1.5% smaller. In the measured cell, the relaxed fractional coordinates put every atom within 0.11 Å of its measured place."], "notes_on_the_results": {"notes": ["Relaxed Sr₃Cu₂Sc₂O₅S₂: space group I4/mmm, 14 atoms in the primitive cell, 15.18 Å³ per atom, 4.87 g/cm³", "Neighbours: Sr1 has 12 O (4 at 2.88 and 8 at 3.02 Å) [SrO₁₂ cuboctahedron]. Sr2 has 4 O at 2.52 Å and 4 S at 3.18 Å. Cu has 4 S at 2.43 Å and 4 Cu at 2.88 Å [CuS₄ tetrahedron, angles 107 to 114°]. Sc has 5 O (1 at 1.98 and 4 at 2.05 Å) and 1 S at 3.12 Å. O1 has 2 Sc at 1.98 Å (180° apart) and 4 Sr at 2.88 Å. O2 has 2 Sc at 2.05 Å (166° apart) and 4 Sr (2 at 2.52 and 2 at 3.02 Å). S has 4 Cu at 2.43 Å, 1 Sc at 3.12 Å and 4 Sr at 3.18 Å. The shortest Sr–Sc distance is 3.37 Å, Sr–Cu 3.38 Å, Sr–Sr 3.73 Å and Sc–Sc 3.95 Å.", "Formation energy: −2.606 eV per atom, from fcc Sr (space group Fm-3m), fcc Cu (space group Fm-3m), hcp Sc (space group P6_3/mmc), O₂ molecules and orthorhombic S₈ (space group Fddd).", "Magnetism: no moments survive from a start with parallel spins.", "Band gap (vdW-DF3-opt2): 1.84 eV, direct, at Γ."]}, "run_times": {"this_calculation": ["VASP, vdW-DF3-opt2 single point, 2 runs (14 atoms): 49 s (25 k-points, spin-polarised, light settings) and 94 s (128 k-points) on 16 vCPUs (Intel Xeon).", "The learned potential PET-OMat, finite-difference Hessian to precondition DFT's relaxation (14 atoms): 9 s on 4 vCPUs (Intel Xeon).", "VASP, vdW-DF3-opt2 relaxation (14 atoms, 25 k-points, 3 steps): 1.9 min on 16 vCPUs (Intel Xeon).", "VASP, vdW-DF3-opt2 single point with band energies (14 atoms, 49 k-points, bands at 47 k-points): 1.9 min on 16 vCPUs (Intel Xeon).", "Together these used 1.7 vCPU-hours."]}}